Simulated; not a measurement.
{"formula": "MnTiSb2O8", "space_group": "Cmmm", "property": "electronic permittivity and Born charges", "method": {"name": "HSE06 perturbation theory, with the ions held, on the structure from r²SCAN+U (U = 1.7 eV on Mn and 1.4 eV on Ti), in its magnetic order and averaged over that order's domains", "program": "dft", "known_error": "In our tests of HSE06 on 15 magnetic insulators, beside four in which it gave no value or didn't finish, the electronic permittivity was typically 6% from the measured one, and no crystal's mean error was much over 10%, except in two compounds of Eu, whose values were 20 and 51% too high."}, "notes": ["The indices and the reflectance, at normal incidence, hold well below the gap and above the vibrations, and the polarisability is by Clausius and Mossotti's relation. A single permittivity is a mean over directions, and the single index and the reflectance follow from the mean electronic permittivity. The principal indices are listed lowest first, and the birefringence is their spread.", "Tensors have x along a and y in the plane of a and b, and a Born tensor is that of the atom at its site's listed position, with a row for each direction of the field. An element's sites are numbered in the structure's order.", "The structure's stability wasn't tested in HSE06.", "The values leave out spin–orbit coupling.", "The remaining notes are on the crystal's structure and ground state.", "In our tests on oxides of divalent Mn or Ni, the gap in r²SCAN with a U was mostly too narrow, by up to 1.8 eV.", "r²SCAN+U can choose the wrong magnetic order, or give one to a crystal that really has none."], "caution": "Some of these results are doubtful; see the notes after them.", "values": {"electronic_permittivity": 4.59, "refractive_index": 2.14, "principal_refractive_indices": [2.038, 2.182, 2.207], "birefringence": 0.169, "reflectance_below_the_gap": 0.132, "electronic_polarisability_Å3_per_formula_unit": 17.9, "electronic_permittivity_tensor": [[4.76, 0, 0], [0, 4.15, 0], [0, 0, 4.87]], "born_charges_e": [{"site": "Mn", "mean": 2.51, "tensor": [[1.97, 0, 0], [0, 2.61, 0], [0, 0, 2.97]]}, {"site": "Ti", "mean": 5.85, "tensor": [[6.32, 0, 0], [0, 5.48, 0], [0, 0, 5.77]]}, {"site": "Sb", "mean": 5.19, "tensor": [[5.84, 0, 0], [0, 4.06, 0], [0, 0, 5.68]]}, {"site": "O1", "mean": -2.09, "tensor": [[-1.39, 0, 0], [0, -2.09, 0], [0, 0, -2.78]]}, {"site": "O2", "mean": -2.33, "tensor": [[-1.45, 0, 0], [0, -3.45, 0], [0, 0, -2.09]]}, {"site": "O3", "mean": -2.48, "tensor": [[-3.57, 0, 1.14], [0, -1.28, 0], [0.98, 0, -2.59]]}]}, "structure": {"cell": {"a": 6.527, "b": 6.781, "c": 6.213}, "sites": [["Mn", "2a", 0, 0, 0], ["Ti", "2d", 0, 0, 0.5], ["Sb", "4l", 0, 0.5, 0.2507], ["O", "4i", 0, 0.3141, 0], ["O", "4j", 0, 0.3044, 0.5], ["O", "8o", 0.2008, 0, 0.2716]], "relaxed_in": "r²SCAN+U (U = 1.7 eV on Mn and 1.4 eV on Ti)", "starting_structure": "a calculated one from the Alexandria database"}, "ground_state": {"method": "r²SCAN+U", "program": "dft", "energy_above_hull_meV_per_atom": 23, "magnetic_order": "antiferromagnetic"}, "notes_on_the_results": {"notes": ["Where the gap without exact exchange is narrow or closed, as it is here, HSE06's electronic permittivity can be far off."]}, "run_times": {"this_property": ["HSE06 single point (24 atoms, 36 k-points, spin-polarised): 67 s on 16 vCPUs (AMD EPYC).", "HSE06 DFPT permittivity and Born charges with their ground state (24 atoms, 36 k-points, further k-points of its own for the field's response, spin-polarised): 10 min on 32 vCPUs (AMD EPYC).", "Together these used 5.7 vCPU-hours."]}}